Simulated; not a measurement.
{"formula": "RbAmW2O8", "space_group": "C2/c", "property": "refractive index and optical absorption", "method": {"name": "r²SCAN by independent particles, moved to HSE06's gap, without excitons, local fields, phonons or spin–orbit coupling", "program": "dft", "known_error": "In our test on PbTe, whose gap spin–orbit coupling nearly closes, this method falsely made it a solar cell of 28% efficiency."}, "notes": ["Spin–orbit coupling, which is left out, splits a partly filled f shell, and may change the gap and this spectrum markedly.", "The onsets share the error of HSE06's gap. We have no test on such magnets, and in our tests on four magnetic dioxides of actinides HSE06 missed the measured gap by 0.3 eV on average.", "The remaining notes are on the crystal's structure and ground state.", "Nearly all the compounds of Am from which the hull is built are copies of like elements' compounds, so a missing competing phase is likelier than usual.", "A partly filled 5f shell has several states in r²SCAN, and a calculation can end in one that is up to 0.1 eV per atom above the lowest, with another gap and another ranking of the magnetic orders. In our tests against measurement, r²SCAN bound trivalent americium too weakly, by about 0.8 eV for each Am atom, and tetravalent by 0.4. So it can make americium divalent where it really isn't.", "The ground state's moments on americium are the spins alone, without the orbital moments that spin–orbit coupling brings. In trivalent americium, the usual kind, the orbital moment cancels the spin, so americium may really have no moment.", "r²SCAN puts the filled 5f levels of americium too high and the empty ones too low, so the real gap may be much wider than r²SCAN's, as it was by 1.5 to 2 eV in our tests of three dioxides.", "The ground state's two gaps alone don't show whether spin–orbit coupling has inverted the bands.", "With spin–orbit coupling a gap in r²SCAN is usually too narrow, unless the bands are inverted, so it needn't be nearer the real one than the gap without.", "r²SCAN can choose the wrong magnetic order, or give one to a crystal that really has none."], "caution": "Some of these results are doubtful; see the notes after them.", "structure": {"cell": {"a": 10.808, "b": 10.658, "c": 7.632, "beta": 130.5}, "sites": [["Rb", "4e", 0, 0.1985, 0.25], ["Am", "4e", 0, 0.7731, 0.25], ["W", "8f", 0.1933, 0.4984, 0.7304], ["O", "8f", 0.0237, 0.3944, 0.9724], ["O", "8f", 0.131, 0.0766, 0.6931], ["O", "8f", 0.1872, 0.4314, 0.4363], ["O", "8f", 0.2287, 0.1565, 0.1377]], "relaxed_in": "r²SCAN", "starting_structure": "a guess, made by putting other elements into another crystal's structure, with its cell estimated from like compounds, by learned potentials and a fit to DFT's volumes"}, "values": {"refractive_index_at_long_wavelengths": 2.0, "electronic_permittivity": 3.99, "refractive_index_at_589_nm": 2.03, "refractive_index_at_589_nm_by_polarisation": {"nearly perpendicular to the ab plane": 2.0, "at 6° from a": 2.04, "along b": 2.07}, "birefringence_at_long_wavelengths": 0.06, "birefringence_at_589_nm": 0.066, "abbe_number": 39, "onset_of_direct_absorption_at_1_per_μm_eV": 3.5, "onset_above_band_gap_eV": 0.04, "onset_of_direct_absorption_at_10_per_μm_eV": 5.28, "direct_absorption_at_589_nm_per_μm": 0, "efficiency_of_an_ideal_solar_cell_0.5_μm_thick_by_direct_absorption_percent": 0.7}, "ground_state": {"method": "r²SCAN", "program": "dft", "energy_above_hull_meV_per_atom": 0, "magnetic_order": "antiferromagnetic"}, "notes_on_the_results": {"notes": ["Spin–orbit coupling takes much of r²SCAN's gap, so this spectrum, which lacks it, may be far from the real one.", "Every transition is moved up by 2.75 eV, which makes the least direct gap 3.50 eV, as in HSE06. The band gap in HSE06 is 3.47 eV, and without phonons nothing is absorbed between the two.", "The transition across r²SCAN's least direct gap, at Γ, is forbidden or nearly so: its Kane energy 2|p|²/m is under 0.01 eV. No transition at that point up to 3.0 eV higher has a mean Kane energy of 1 eV.", "The polarisations' onsets lie close together: their spread, from where one reaches 1 per μm to where all do, is 0.04 eV.", "Up to 11 eV, the mean ε₂, smoothed by 0.1 eV, has peaks of 0.21 at 4.0 eV, 2.0 at 5.9 eV and 7.2 at 8.3 eV.", "The shift exceeds the gap that it corrects, so the strength of the absorption near the edge is uncertain. Where that absorption is strong, the index is uncertain too, even at long wavelengths. In a magnet one shift for all transitions is crude, and those within an ion's own shell, which colour many such crystals, are missing. With Am, spin–orbit coupling could lower the edge by anything from almost nothing to about 1.2 eV, and no value from this spectrum is corrected for that. If p, d or f levels of Am and W form a band edge, spin–orbit coupling mixes them, which can brighten a weak or forbidden transition, though not one that parity forbids. r²SCAN misplaces the f levels of Am, so the transitions from or to them are unreliable."]}, "run_times": {"this_property": ["HSE06 single point with band energies, 2 runs (24 atoms, 3×3×3 k-mesh, bands at 6 k-points, spin-polarised): 7.8 to 11 min each on 16 vCPUs (Intel Xeon).", "PBEsol+U single point, 2 runs (24 atoms, 2×2×2 k-mesh, spin-polarised): 24 to 34 s each on 4 vCPUs (Intel Xeon).", "PBEsol+U search for the lowest filling of the orbitals (24 atoms, 2×2×2 k-mesh, spin-polarised, light settings): 1.9 min on 4 vCPUs (Intel Xeon).", "r²SCAN single point with independent-particle optics, 2 runs (24 atoms, 128 k-points, spin-polarised): 2.9 min (1 k-point for the optics, 75 empty bands) and 95 min (116 empty bands, k·p interpolation between the k-points) on 16 vCPUs (Intel Xeon).", "Together these used 31 vCPU-hours."]}}